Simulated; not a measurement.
{"formula": "NaSmTe2", "space_group": "R-3m", "property": "vacancy", "of": {"defect": "Sm vacancy", "charge": 0}, "method": {"name": "r²SCAN+rVV10 supercell, relaxed in a fixed cell", "program": "our DFT code", "known_error": "In 25 pure metals the vacancy's energy was 0.3 eV from the measured one on average and up to 1.1 eV off, and five vacancies other than O's in compounds with a gap were 0.2 to 1.1 eV too low; no alloy or metallic compound was checked, and of magnetic compounds only two oxides, whose O vacancies were 0.3 and 0.9 eV too high."}, "notes": ["It is in a supercell of 64 atoms that repeats every 12.7 Å.", "The 4f electrons of Sm are held in the core, so a vacancy's electrons or holes can't change their number here. If they do in the real crystal, the vacancy takes less energy.", "In the compound the chemical potential of Sm is at most its element's, and wherever it is lower, the vacancy costs less by as much.", "This functional tends to spread holes that may really be localised, with a distortion and a deep level, and no starting structure was made to localise a single one.", "Only the neutral defect was calculated, though in a crystal with a gap a charged one may cost less.", "The values leave out spin–orbit coupling.", "The remaining notes are on the crystal's structure and ground state.", "Sm is calculated as trivalent, with its 4f electrons held in the core, so their moment and levels are left out. Its PAW file is pslibrary's, regenerated with an added f projector that was set by agreement with VASP.", "Sm's empty 4f level may really lie below the conduction band, and narrow the gap.", "The gap in r²SCAN+rVV10 is typically 20 to 30% too narrow, by our tests.", "With spin–orbit coupling a gap in r²SCAN+rVV10 is usually too narrow, so it needn't be nearer the real one than the gap without.", "The ground state's values with spin–orbit coupling are our DFT code's without it, plus the changes that VASP finds in r²SCAN, since our DFT code can't add it with our PAW files that hold 4f electrons in the core."], "caution": "The crystal's structure or ground state is in some doubt; see the notes after the results.", "structure": {"cell": {"a": 4.469, "c": 22.27}, "sites": [["Na", "3a", 0, 0, 0], ["Sm", "3b", 0, 0, 0.5], ["Te", "6c", 0, 0, 0.2467]], "relaxed_in": "r²SCAN+rVV10", "starting_structure": "a calculated one from the Materials Project"}, "values": {"formation_energy_with_its_atom_put_in_its_element_eV": 7.3, "the_same_with_no_atom_moved_eV": 7.7, "element_as": "rhombohedral Sm (space group R-3m)", "change_of_net_moment_without_4f_moments_muB": null}, "ground_state": {"method": "r²SCAN+rVV10", "program": "our DFT code", "energy_above_hull_meV_per_atom": 0, "magnetic_order_without_4f_moments": "none"}, "notes_on_the_results": {"notes": ["Relaxing moves the nearest atoms: 6 Te by between 0.76 Å inwards and 0.16 Å outwards. The only distance that shortens by 0.4 Å or more, to under 3.6 Å, is Te–Te, from 4.40 to 2.81 Å.", "It has no moment in this cell, where both spins share an odd number of electrons equally, though a lone vacancy would have at least one unpaired. The crystal's gap in r²SCAN+rVV10 is 1.38 eV, and the vacancy leaves 2.0 empty states in it, about 1.1 eV above the valence band, and 1.0 holes in the valence band or near it. Electrons or holes crowd the band of so small a cell, and an estimate of that, 0.02 eV, has been taken off the energy.", "A learned potential (PET-OMat) gave DFT its first guess. It also pushed the atoms around this vacancy to look for other minima, and the lowest that it reached in that way led DFT to the form that counts. Such a search can miss a still lower one. Three further starting structures for DFT had a new bond between two of the vacancy's anions, or one anion moved into the empty site. Those gave no clearly lower form. Also relaxed: the same site from its first guess, 0.19 eV higher (its largest move is Na's 0.11 Å).", "The remaining notes are on the crystal's structure and ground state.", "The ground state's band edges weren't searched for again with spin–orbit coupling, so its gap with that may be too wide."]}, "run_times": {"this_property": ["The learned potential PET-OMat, relaxations of a supercell with a vacancy (63 atoms, 1 defect position): 54 s on 16 vCPUs (AMD EPYC).", "Our DFT code, r²SCAN+rVV10 relaxation in a fixed cell, 6 runs (4 k-points): from 22 s (63 atoms, 4 steps) to 4.4 min (63 atoms, 18 steps) on 16 vCPUs, summing to 7.0 min.", "Our DFT code, r²SCAN+rVV10 single point, 12 runs (63 atoms): from 23 s (4 k-points, spin-polarised) to 4.8 min (3×3×3 k-mesh) on 16 vCPUs, summing to 16 min.", "Our DFT code, r²SCAN+rVV10 single point, 2 runs (4 atoms): 8 s (64 k-points) and 12 s (432 k-points) on 4 vCPUs (Intel Xeon).", "Together these used 6.3 vCPU-hours.", "Its runs, timed or not, include those on the perfect crystal, but not any shared ones behind its element's energy."]}}